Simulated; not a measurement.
{"formula": "RhSiTe", "space_group": "P2_1/c", "property": "surface energy and band edges", "of": {"face": "(0 1 0)", "termination": "Si, with Te at 0.18 Å beneath it as cut"}, "method": {"name": "r²SCAN on a slab, with HSE06 for the band edges that are marked so", "program": "dft", "known_error": "In our tests on ten faces, ionisation energies were on average 0.4 eV off in HSE06 and 0.8 in r²SCAN, and up to 1.1 and 1.7 too low (MgO), and seven faces' affinities 0.3 and 0.4 eV off on average, and up to 0.9 and 1.2; the surface energy is untested."}, "notes": ["The band edges are the crystal's own, and leave out the face's states in the gap.", "The cut breaks 5.4 Rh–Si (2.37 Å) and 5.4 Rh–Te (2.70 Å) bonds per nm², for the two new faces together.", "The slab is bare and stoichiometric. A learned potential (PET-OMat) chose its cut and starting positions, from which r²SCAN relaxed it, with its middle held. A reconstruction may have been missed.", "The values leave out spin–orbit coupling."], "caution": "The crystal's structure or ground state is in some doubt; see the notes after the results.", "structure": {"cell": {"a": 6.38, "b": 6.286, "c": 6.354, "beta": 114.82}, "sites": [["Rh", "4e", 0.2111, 0.0149, 0.2091], ["Si", "4e", 0.142, 0.1475, 0.8341], ["Te", "4e", 0.3395, 0.6193, 0.147]], "relaxed_in": "r²SCAN", "starting_structure": "a calculated one from the Alexandria database", "slab": {"atoms": 36, "thickness_A": 18.9, "surface_cell": {"a": 6.35, "b": 6.38, "gamma": 114.8}}}, "values": {"surface_energy_J_per_m2": 1.2, "ionisation_energy_eV": 5.38, "electron_affinity_eV": 4.71, "ionisation_energy_hse06_eV": 5.57, "electron_affinity_hse06_eV": 4.58, "gap_at_face_eV": 0.26, "filled_surface_states_above_valence_top_eV": 0.26, "empty_surface_states_below_conduction_bottom_eV": 0.15, "tensile_surface_stress_averaged_over_directions_N_per_m": -0.2, "outer_atoms_move_out_from_slab_middle_A": {"Si": -0.12}}, "ground_state": {"method": "r²SCAN", "program": "dft", "energy_above_hull_meV_per_atom": 18, "magnetic_order": "none"}, "notes_on_the_results": {"notes": ["The band edges in HSE06 rest on its gap for the crystal, of 0.98 eV. In our tests on eight semiconductors of Ru or Ir, HSE06's gaps were 0.3 eV wider than measured on average, and r²SCAN's were the nearer in six.", "The remaining notes are on the crystal's structure and ground state.", "Another structure of this formula, one built by analogy in space group Pbca, lies 8 meV per atom below the crystal.", "Without spin–orbit coupling, a narrow gap in r²SCAN of a compound of Sb, Te, Hg or Tl can be too wide as well as too narrow."]}, "run_times": {"this_property": ["The learned potential PET-OMat, first guess at the structure, which DFT may not use (12 atoms): 7 s on 4 vCPUs (AMD EPYC).", "The learned potential PET-OMat, screening and relaxations of candidate slabs, 3 runs (at most 128 atoms): from 36 s (1 face) to 2.6 min (13 faces) on 16 vCPUs (Intel Xeon), summing to 4.0 min.", "r²SCAN relaxation in a fixed cell, 7 runs (cell with vacuum): from 20 s (24 atoms, 16 k-points, 5 steps) to 67 s (36 atoms, 36 k-points, 5 steps) on 16 vCPUs (AMD EPYC), summing to 4.0 min.", "r²SCAN single point, 8 runs: from 11 s (24 atoms, 25 k-points, cell with vacuum) to 82 s (36 atoms, 81 k-points, cell with vacuum) on 16 vCPUs (AMD EPYC), summing to 4.2 min.", "r²SCAN single point, 4 runs: from 16 s (12 atoms, 150 k-points) to 26 s (24 atoms, 9 k-points, cell with vacuum) on 4 vCPUs (Intel Xeon), summing to 79 s.", "r²SCAN single point with band energies, 2 runs (36 atoms, 25 k-points, cell with vacuum): 38 s (bands at 16 k-points) and 55 s (bands at 20 k-points) on 16 vCPUs (AMD EPYC).", "r²SCAN single point with band energies, 2 runs (12 atoms, bands at 1 k-point): 13 s (72 k-points) and 15 s (96 k-points) on 4 vCPUs.", "HSE06 single point with band energies (12 atoms, 72 k-points, bands at 8 k-points): 42 s on 16 vCPUs (AMD EPYC).", "HSE06 single point (12 atoms, 72 k-points): 75 s on 16 vCPUs (AMD EPYC).", "HSE06 single point, 3 runs (24 atoms, cell with vacuum): from 49 s (9 k-points) to 3.0 min (16 k-points) on 16 vCPUs (AMD EPYC), summing to 5.4 min.", "Together these used 5.8 vCPU-hours.", "These runs were for 3 cuts of its faces together."]}}